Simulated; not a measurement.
{"formula": "Sc3Pd4Ge2Si2", "space_group": "Immm", "property": "Bader charges", "method": {"name": "r²SCAN, with Bader's analysis of the density", "program": "our DFT code", "known_error": "In our tests on over 100 crystals, our DFT code's and VASP's mean charges of an element differed by 0.01 e in the median, and by about 0.3 e at most, in perchlorates, where our DFT code's match a calculation with all the electrons."}, "notes": ["A Bader charge is not an oxidation state: in a salt it's usually smaller, and in an alloy it also counts how the atoms share the space.", "Our own script averages the atoms' charges, and gives any maximum of the density on a bond between two like atoms of a non-metal or metalloid to those atoms.", "Electrons between the atoms, as in an electride, count as an atom's unless the density has a maximum there."], "values": {"mean_charges_e": {"Sc": 1.61, "Pd": -0.85, "Ge": -0.96, "Si": 0.24}, "mean_basin_volumes_Å3": {"Sc": 11.3, "Pd": 18.9, "Ge": 22.3, "Si": 13.8}}, "structure": {"cell": {"a": 3.951, "b": 6.887, "c": 13.374}, "sites": [["Sc", "2a", 0, 0, 0], ["Sc", "4j", 0.5, 0, 0.377], ["Pd", "8l", 0, 0.299, 0.3221], ["Ge", "4h", 0, 0.1894, 0.5], ["Si", "4i", 0, 0, 0.2207]], "relaxed_in": "r²SCAN", "starting_structure": "a calculated one from the Open Quantum Materials Database"}, "ground_state": {"method": "r²SCAN", "program": "our DFT code", "energy_above_hull_meV_per_atom": 0, "magnetic_order": "none"}, "run_times": {"this_property": ["Our DFT code, r²SCAN single point with Bader charges (11 atoms, 540 k-points): 50 s on 4 vCPUs (AMD EPYC)."]}}